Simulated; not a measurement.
{"title": "Si₃H₈(g) → SiH(SiH₃)₂* + H*, at the two atoms of one dimer (bare Si and bare Si) on Si(001)-2×1", "sort": "dissociative adsorption", "process": "epitaxy on Si from the vapour, or its doping, pretreatment or contamination", "equation": "Si₃H₈(g) → SiH(SiH₃)₂* + H*", "surface": "Si(001)-2×1: rows of dimers, eight to a cell. It is clean. The site is the two atoms of one dimer (Si and Si), which are bare. In the equation, * marks a group on the surface.", "molecules": ["trisilane"], "series": [{"series": "dissociative adsorption, as the reaction changes (crystal: Si; face: (001)-2×1; cover of the other sites: none; at the two atoms of one dimer (bare Si and bare Si))", "what_changes": "the reaction", "here": "Si₃H₈(g) → SiH(SiH₃)₂* + H*"}, {"series": "dissociative adsorption, as the crystal changes (reaction: Si₃H₈(g) → SiH(SiH₃)₂* + H*; face: (001)-2×1; cover of the other sites: none; site: the two atoms of one dimer)", "what_changes": "the crystal", "here": "Si, at the two atoms of one dimer (bare Si and bare Si)"}, {"series": "dissociative adsorption, as the face changes (reaction: Si₃H₈(g) → SiH(SiH₃)₂* + H*; crystal: Si; cover of the other sites: none)", "what_changes": "the face", "here": "(001)-2×1, at the two atoms of one dimer (bare Si and bare Si)"}, {"series": "dissociative adsorption, as the cover of the other sites changes (reaction: Si₃H₈(g) → SiH(SiH₃)₂* + H*; crystal: Si; face: (001)-2×1; at the two atoms of one dimer (bare Si and bare Si))", "what_changes": "the cover of the other sites", "here": "none"}, {"series": "dissociative adsorption, as the site changes (reaction: Si₃H₈(g) → SiH(SiH₃)₂* + H*; crystal: Si; face: (001)-2×1; cover of the other sites: none)", "what_changes": "the site", "here": "at the two atoms of one dimer (bare Si and bare Si)"}, {"series": "dissociative adsorption, as the site's atoms change (reaction: Si₃H₈(g) → SiH(SiH₃)₂* + H*; crystal: Si; face: (001)-2×1; cover of the other sites: none; site: the two atoms of one dimer)", "what_changes": "the site's atoms", "here": "at the two atoms of one dimer (bare Si and bare Si)"}], "method": {"slab": "The slab has 7 atomic layers, and was built at the bulk's r²SCAN+rVV10 lattice constants. Its lowest two layers are held, as is the underside's ending of H. The top's reconstruction and cover were chosen, and weren't tested against others. For this record DFT relaxed all but the 64 held atoms of the slab's 144 (Si₁₁₂H₃₂), in a periodic cell of 15.37 by 15.37 Å at 90° (2.36 nm²) that is 27.5 Å high.", "dft": "Plane-wave PAW DFT in our DFT code, with a cutoff of 510 eV (around which the plane waves fade out), the single k-point (0.25, 0.25), Gaussian smearing of 0.02 eV and a dipole correction. Each gas is one molecule in a box, at the same cutoff. Structures were converged on r²SCAN+rVV10's own forces, to 0.03 eV/Å unless a doubt says otherwise, by our optimiser, in which a learned potential only chooses the next point. Each energy is then a single point with a search for lower electronic states, magnetic ones included. The values in HSE06-D3(BJ), rev-vdW-DF2 and RPBE are such single points on r²SCAN+rVV10's structures, and not those methods' own minima or saddles. RPBE has no dispersion term, so can put a state that dispersion binds, as it does a large adsorbed molecule, far too high.", "search": "Paths were searched with the potential PET-MAD (PET-MAD-S 1.6, learned from r²SCAN without spin), with D3(BJ) added. From 2 choices of reacting atoms it relaxed 255 poses with the bonds half made, tried to climb from 36 of them to saddles, and drove the bonds from 20 other starts, and found 18 paths, repeats included. Some of those tries were on this slab with its other bare atoms of group IV capped by H, since the potential can let them catch the fragments. A saddle from there was only a first guess on the bare slab. 4 of the lowest paths were then tried in DFT. The record gives one that runs downhill from the gas if there is one, and otherwise the lowest, preferring those without side reactions. Each saddle has a negative curvature in DFT, and was followed down on both sides. A lower path, or another reaction altogether, may exist. Any barrier between the gas and the path's start wasn't searched for in DFT.", "zero_point_terms": "They are harmonic, from the vibrations of 17 atoms at and around the reacting bonds, with all the others held. Each is for r²SCAN+rVV10's own states, and needn't suit a method whose value is between others.", "warnings": "The optimiser's points go through the program's interface for dynamics, which can warn of a trajectory's energy whenever the search jumps to an unrelated structure. A real change of electronic state at a given structure shows against its single point, and is then listed as a doubt."}, "known_errors": ["This sort of step missed our check against measurements. Against 3 measured activation energies of hydrides' and HCl's sticking on Si(001) and Ge(001), with zero-point terms added and the lowest of our mechanisms for each, r²SCAN+rVV10 was off by 0.33 eV on average (98% of their mean size), and too low in each. On the same structures the error was 0.26 eV (77%) in HSE06-D3(BJ), 0.21 eV (62%) in rev-vdW-DF2, 0.19 eV (57%) in RPBE. An apparent activation energy of sticking is only a rough measure of the saddle's energy from the gas.", "In 94 random steps of this kind, a second search with two to four times the tries found a path more than 0.1 eV lower, or one with no barrier, in 6, where barriers averaged 1.0 eV. Six slower ones hadn't ended, and neither search can find a mechanism that wasn't among its routes.", "On our structures, mostly of non-metals, VASP's single points repeated 133 of r²SCAN+rVV10's barriers to 0.008 eV on average (1% of their mean size), and 159 reaction energies to 0.012 eV (1%). A finer k-mesh moved such values by under 0.01 eV on average (under 1%), and by 0.17 eV at most.", "Energies are electronic ones, extrapolated to no smearing, with no zero-point, thermal or entropy terms and no spin–orbit coupling. They hold for this slab and coverage, and the slab's size wasn't varied for this case."], "doubts": ["Some of these results are doubtful; see the notes after them."], "reacting_bonds": {"site_and_mechanism": "SiH(SiH₃)₂ goes to a surface Si atom and H to the other", "bonds_to_form": ["Si145–Si11", "H154–Si12"], "bonds_to_break": ["Si145–H154"]}, "outcome": "One saddle was found on the path.", "values": [{"quantity": "barrier", "definition": "The energy of the saddle less that of the adsorbed complex. The path itself starts 0.09 eV above the latter, and no barrier between those two was calculated.", "eV": {"r²SCAN+rVV10": 0.28, "HSE06-D3(BJ)": 0.35, "rev-vdW-DF2": 0.35, "RPBE": 0.07}, "agreement": "The slab's 3 methods with dispersion span 0.07 eV, or 25% of r²SCAN+rVV10's value.", "zero_point_term_to_add_eV": {"r²SCAN+rVV10": -0.01}}, {"quantity": "saddle's energy from the gas", "definition": "The energy of the saddle less that of the reactants apart. It's negative where the saddle lies below the gas's level.", "eV": {"r²SCAN+rVV10": -0.5, "HSE06-D3(BJ)": -0.69, "rev-vdW-DF2": -0.43, "RPBE": 0.25}, "agreement": "The slab's 3 methods with dispersion agree on the sign, and span 0.26 eV, or 52% of r²SCAN+rVV10's value. RPBE, without dispersion, has the opposite sign to r²SCAN+rVV10.", "zero_point_term_to_add_eV": {"r²SCAN+rVV10": 0.0}}, {"quantity": "reverse barrier", "definition": "The energy of the saddle less that of the path's end.", "eV": {"r²SCAN+rVV10": 2.23, "HSE06-D3(BJ)": 2.23, "rev-vdW-DF2": 2.07, "RPBE": 1.87}, "agreement": "The slab's 3 methods with dispersion span 0.16 eV, or 7% of r²SCAN+rVV10's value.", "zero_point_term_to_add_eV": {"r²SCAN+rVV10": -0.03}}, {"quantity": "largest rise", "definition": "Each method's own largest rise from one state to a later one, between the reactants and the products, among the states that it calculated. In r²SCAN+rVV10 it's from the adsorbed complex to the saddle.", "eV": {"r²SCAN+rVV10": 0.28, "HSE06-D3(BJ)": 0.35, "rev-vdW-DF2": 0.35, "RPBE": 0.25}, "agreement": "The slab's 3 methods with dispersion span 0.07 eV, or 25% of r²SCAN+rVV10's value.", "zero_point_term_to_add_eV": {"r²SCAN+rVV10": -0.01}}, {"quantity": "adsorption energy", "definition": "The energy of the adsorbed complex less that of the reactants apart. It's negative where the gas binds, before it reacts. Only places near the reacting sites were searched.", "eV": {"r²SCAN+rVV10": -0.78, "HSE06-D3(BJ)": -1.05, "rev-vdW-DF2": -0.78, "RPBE": 0.19}, "agreement": "The slab's 3 methods with dispersion agree on the sign, and span 0.27 eV, or 35% of r²SCAN+rVV10's value. RPBE, without dispersion, has the opposite sign to r²SCAN+rVV10.", "zero_point_term_to_add_eV": {"r²SCAN+rVV10": 0.0}}, {"quantity": "reaction energy", "definition": "The energy of the path's end less that of the reactants apart. It's negative where the step releases energy. The product is the minimum in which this path ends, and may not be the lowest.", "eV": {"r²SCAN+rVV10": -2.73, "HSE06-D3(BJ)": -2.92, "rev-vdW-DF2": -2.5, "RPBE": -1.61}, "agreement": "The slab's 3 methods with dispersion agree on the sign, and span 0.42 eV, or 15% of r²SCAN+rVV10's value. RPBE, without dispersion, has the same sign as r²SCAN+rVV10.", "zero_point_term_to_add_eV": {"r²SCAN+rVV10": 0.03}}, {"quantity": "reaction energy to the lowest product found", "definition": "The same equation's energy, to the lowest product of a separate search over sites and conformers, which a learned potential proposed and DFT relaxed. No path to that product was calculated. This case's series take this value. Its route or site, before it relaxed: SiH(SiH₃)₂ goes to a surface Si atom and H to the other. In it Si11 is bonded to Si145, Si23, Si27 and Si12; Si12 is bonded to H154, Si24, Si28 and Si11; Si145 is bonded to H155, Si150, Si11 and Si146; H154 is bonded to Si12. It's the lower of the two in r²SCAN+rVV10, but in RPBE the product of the plain reaction energy lies lower.", "eV": {"r²SCAN+rVV10": -2.82, "HSE06-D3(BJ)": -3.09, "rev-vdW-DF2": -2.6, "RPBE": -1.56}, "agreement": "The slab's 3 methods with dispersion agree on the sign, and span 0.49 eV, or 17% of r²SCAN+rVV10's value. RPBE, without dispersion, has the same sign as r²SCAN+rVV10."}], "rate_constants": {"about": "log₁₀ of rates in s⁻¹ over one saddle at one site, by harmonic transition-state theory. Each takes its method's energies, and r²SCAN+rVV10's quantum vibrations of the atoms that the zero-point terms cover, with those under 50 cm⁻¹ raised to that. The spread is that of the methods with dispersion. It isn't the whole error, since tunnelling, other paths, anharmonic motion and the other atoms' entropy are left out. None is given where a barrier is too low for the theory, or from a molecule that the method binds by under 3kT. They haven't been checked against measurements, and aren't rates of growth or etching.", "tables": [{"of": "From the gas over the saddle. It's for a free site and an ideal gas at 1 Torr, and holds while adsorbed molecules mostly desorb again. None is given where they would mostly fill the site.", "rates": [{"celsius": 400, "log10_per_second": {"r²SCAN+rVV10": 3.9, "HSE06-D3(BJ)": null, "rev-vdW-DF2": 3.4, "RPBE": -1.7}}, {"celsius": 600, "log10_per_second": {"r²SCAN+rVV10": 3.2, "HSE06-D3(BJ)": 4.3, "rev-vdW-DF2": 2.8, "RPBE": -1.1}, "spread_in_decades": 1.5}, {"celsius": 800, "log10_per_second": {"r²SCAN+rVV10": 2.8, "HSE06-D3(BJ)": 3.7, "rev-vdW-DF2": 2.5, "RPBE": -0.7}, "spread_in_decades": 1.2}, {"celsius": 1000, "log10_per_second": {"r²SCAN+rVV10": 2.6, "HSE06-D3(BJ)": 3.3, "rev-vdW-DF2": 2.3, "RPBE": -0.4}, "spread_in_decades": 1.0}]}, {"of": "From the adsorbed complex over the saddle. The molecule can desorb instead, so this doesn't rank gases by how readily they react.", "rates": [{"celsius": 400, "log10_per_second": {"r²SCAN+rVV10": 10.5, "HSE06-D3(BJ)": 9.9, "rev-vdW-DF2": 10.0, "RPBE": null}, "spread_in_decades": 0.6}, {"celsius": 600, "log10_per_second": {"r²SCAN+rVV10": 10.9, "HSE06-D3(BJ)": 10.5, "rev-vdW-DF2": 10.5, "RPBE": null}, "spread_in_decades": 0.4}, {"celsius": 800, "log10_per_second": {"r²SCAN+rVV10": 11.2, "HSE06-D3(BJ)": 10.9, "rev-vdW-DF2": 10.9, "RPBE": null}, "spread_in_decades": 0.3}, {"celsius": 1000, "log10_per_second": {"r²SCAN+rVV10": 11.4, "HSE06-D3(BJ)": 11.1, "rev-vdW-DF2": 11.2, "RPBE": null}, "spread_in_decades": 0.3}]}, {"of": "Backwards from the path's end over the saddle.", "rates": [{"celsius": 400, "log10_per_second": {"r²SCAN+rVV10": -3.1, "HSE06-D3(BJ)": -3.1, "rev-vdW-DF2": -1.9, "RPBE": -0.4}, "spread_in_decades": 1.2}, {"celsius": 600, "log10_per_second": {"r²SCAN+rVV10": 0.7, "HSE06-D3(BJ)": 0.7, "rev-vdW-DF2": 1.6, "RPBE": 2.8}, "spread_in_decades": 0.9}, {"celsius": 800, "log10_per_second": {"r²SCAN+rVV10": 3.1, "HSE06-D3(BJ)": 3.1, "rev-vdW-DF2": 3.9, "RPBE": 4.8}, "spread_in_decades": 0.8}, {"celsius": 1000, "log10_per_second": {"r²SCAN+rVV10": 4.7, "HSE06-D3(BJ)": 4.7, "rev-vdW-DF2": 5.4, "RPBE": 6.2}, "spread_in_decades": 0.7}]}]}, "notes": ["HSE06-D3(BJ)'s values are less sure, since the program warned of the surface before the step, the saddle, the path's end and the adsorbed complex (dispersion reference change)."], "states": {"about": "All of these are r²SCAN+rVV10's, unless a key names another method. An atom's number is its place in the cell, and a bonded neighbour is any atom within about 1.3 times the sum of the covalent radii, which at a saddle can be a mere contact. Energies count from the surface before the step, with any arriving gas far away. An imaginary wavenumber is from DFT's curvature along a direction that the optimiser's model gave, so its size is a lower limit. Stiff vibrations are the harmonic ones above 1300 cm⁻¹, of the atoms around the reacting bonds alone. Bader's charges are left out where their basins were doubtful, and on a slab with covalent bonds between like atoms, where their signs can mislead. Löwdin's are on another scale, and are too positive by the electrons that their orbitals miss, as their mean shows. A slab's gap and edges are those of the whole thin slab at its k-points, surface states and underside included, so they aren't the material's own. Those points omit Γ, so they can overstate even the slab's gap, and serve only to compare states. Where a molecule has no bound empty level, its LUMO is a state of its box. The dipole is the whole cell's, and is positive where its positive end is on top.", "in_order": [{"state": "the surface before the step", "is": "a minimum", "bonded_neighbours_Å": {"Si11": "Si12 2.34, Si23 2.39, Si27 2.39", "Si12": "Si24 2.33, Si28 2.33, Si11 2.34"}, "loewdin_charges_e": {"Si11": -0.12, "Si12": 0.24, "mean of all atoms": 0.04}, "gap_eV": {"r²SCAN+rVV10": 0.58, "HSE06-D3(BJ)": 0.96}, "band_edges_from_the_vacuum_eV": {"r²SCAN+rVV10": {"highest_filled": -5.34, "lowest_empty": -4.76}, "HSE06-D3(BJ)": {"highest_filled": -5.51, "lowest_empty": -4.55}}, "dipole_e_Å": -0.33}, {"state": "the arriving gas", "is": "a molecule of Si₃H₈", "lengths_Å": {"Si145–H154": 1.49}, "stiff_vibrations_per_cm": [2191, 2198, 2209, 2213, 2217, 2218, 2220, 2222], "bonded_neighbours_Å": {"Si145": "H155 1.49, H154 1.49, Si146 2.34, Si150 2.34", "H154": "Si145 1.49"}, "loewdin_charges_e": {"Si145": 0.24, "H154": -0.06, "mean of all atoms": 0.05}, "homo_lumo_gap_eV": {"r²SCAN+rVV10": 6.35, "HSE06-D3(BJ)": 6.88}}, {"state": "the adsorbed complex", "is": "a minimum off the path, the lowest that was found with the gas whole, which may lie at another site", "energy_eV": -0.78, "lengths_Å": {"Si145–H154": 1.56, "H154–Si12": 1.78, "Si145–Si12": 3.34}, "stiff_vibrations_per_cm": [1871, 2201, 2202, 2204, 2215, 2218, 2227, 2228], "bonded_neighbours_Å": {"Si12": "H154 1.78, Si24 2.35, Si28 2.35, Si11 2.40", "Si145": "H155 1.49, H154 1.56, Si150 2.35, Si146 2.35", "H154": "Si145 1.56, Si12 1.78"}, "loewdin_charges_e": {"Si12": 0.25, "Si145": 0.33, "H154": -0.11, "mean of all atoms": 0.04}, "gap_eV": {"r²SCAN+rVV10": 0.59, "HSE06-D3(BJ)": 0.97}, "dipole_e_Å": 0.05}, {"state": "the path's start", "is": "a minimum", "energy_eV": -0.68, "lengths_Å": {"Si145–Si11": 3.62, "H154–Si12": 1.74, "Si145–H154": 1.57}}, {"state": "the saddle", "is": "a saddle", "energy_eV": -0.5, "lengths_Å": {"Si145–Si11": 2.87, "H154–Si12": 1.6, "Si145–H154": 1.74}, "angles_deg": {"H154–Si145–Si11": 78, "Si145–H154–Si12": 119}, "imaginary_wavenumber_per_cm": 105, "stiff_vibrations_per_cm": [1630, 2152, 2174, 2193, 2199, 2214, 2220, 2221], "bonded_neighbours_Å": {"Si11": "Si23 2.37, Si27 2.38, Si12 2.39, Si145 2.87", "Si12": "H154 1.60, Si24 2.35, Si28 2.36, Si11 2.39, Si145 2.89", "Si145": "H155 1.49, H154 1.74, Si146 2.34, Si150 2.36, Si11 2.87, Si12 2.89", "H154": "Si12 1.60, Si145 1.74"}, "loewdin_charges_e": {"Si11": -0.16, "Si12": 0.21, "Si145": 0.33, "H154": -0.06, "mean of all atoms": 0.04}, "gap_eV": {"r²SCAN+rVV10": 0.62, "HSE06-D3(BJ)": 0.99}, "dipole_e_Å": -0.01}, {"state": "the path's end", "is": "a minimum", "energy_eV": -2.73, "lengths_Å": {"Si145–Si11": 2.34, "H154–Si12": 1.49, "Si145–H154": 4.01}, "stiff_vibrations_per_cm": [1781, 2157, 2177, 2180, 2203, 2209, 2224, 2228], "bonded_neighbours_Å": {"Si11": "Si145 2.34, Si27 2.36, Si23 2.36, Si12 2.42", "Si12": "H154 1.49, Si24 2.37, Si28 2.37, Si11 2.42", "Si145": "H155 1.49, Si11 2.34, Si150 2.35, Si146 2.35", "H154": "Si12 1.49"}, "loewdin_charges_e": {"Si11": 0.04, "Si12": 0.16, "Si145": 0.11, "H154": -0.04, "mean of all atoms": 0.04}, "gap_eV": {"r²SCAN+rVV10": 0.71, "HSE06-D3(BJ)": 1.09}, "dipole_e_Å": 0.03, "other_bonds_since_the_reactants": "Si10–H149 formed"}]}, "structures": {"about": "Positions in Å of the reacting groups and the atoms that hold them, with the vacuum along +z. The slab is periodic in its plane, so two bonded atoms may be printed a cell apart. The minima and saddles are r²SCAN+rVV10's.", "the path's start": "Si10 2.85 7.69 14.54; Si11 8.29 7.70 15.28; Si12 10.63 7.67 14.70; Si23 7.80 5.88 13.81; Si24 11.41 5.66 13.76; Si27 7.80 9.50 13.80; Si28 11.41 9.70 13.79; Si145 11.04 7.73 17.64; Si146 9.55 6.08 18.37; H147 8.79 5.42 17.28; H148 10.33 5.06 19.12; H149 8.61 6.76 19.30; Si150 13.16 7.73 18.66; H151 13.96 8.88 18.17; H152 12.95 7.85 20.13; H153 13.84 6.45 18.36; H154 11.52 7.44 16.17; H155 10.46 9.09 17.58", "the saddle": "Si10 2.85 7.69 14.54; Si11 8.36 7.67 15.14; Si12 10.72 7.68 14.72; Si23 7.79 5.83 13.76; Si24 11.42 5.65 13.76; Si27 7.79 9.54 13.79; Si28 11.42 9.72 13.78; Si145 9.98 7.58 17.51; Si146 8.30 6.04 18.05; H147 8.05 5.08 16.94; H148 8.65 5.24 19.26; H149 7.09 6.86 18.30; Si150 11.95 7.24 18.76; H151 12.95 8.28 18.42; H152 11.64 7.29 20.22; H153 12.51 5.90 18.43; H154 11.18 7.60 16.26; H155 9.57 8.99 17.68", "the path's end": "Si10 2.99 7.69 14.67; Si11 8.40 7.69 14.98; Si12 10.83 7.69 15.00; Si23 7.79 5.79 13.72; Si24 11.40 5.72 13.81; Si27 7.78 9.58 13.72; Si28 11.40 9.65 13.81; Si145 7.34 7.64 17.07; Si146 5.03 7.25 17.18; H147 4.73 5.81 16.98; H148 4.47 7.71 18.48; H149 4.15 7.98 16.13; Si150 8.10 5.74 18.22; H151 9.57 5.80 18.43; H152 7.41 5.59 19.52; H153 7.78 4.56 17.37; H154 11.30 7.69 16.41; H155 7.62 8.89 17.84"}, "notes_on_the_results": {"doubts": ["The program warned of the lowest product in HSE06-D3(BJ) (dispersion reference change)."]}, "run_times": ["relaxations with the learned potential PET-MAD and D3(BJ) (144 atoms): 34 s on 8 vCPUs (AMD EPYC).", "r²SCAN+rVV10 relaxation in our DFT code, with the learned potential PET-MAD choosing the steps, 11 runs (144 to 155 atoms): 44 to 256 s each on 16 vCPUs (AMD EPYC, Intel Xeon).", "r²SCAN+rVV10 single point in our DFT code, with a search for lower electronic states, 14 runs (144 to 155 atoms): 110 to 361 s each on 16 vCPUs (AMD EPYC, AMD EPYC 9755, Intel Xeon, Intel Xeon 6975P-C).", "search for the step's paths with the learned potential PET-MAD and D3(BJ), 2 runs (155 to 169 atoms): 1,696 to 2,572 s each on 16 vCPUs (AMD EPYC, Intel Xeon).", "r²SCAN+rVV10 relaxation of a molecule in our DFT code, with the learned potential PET-MAD choosing the steps (11 atoms): 22 s on 8 vCPUs (AMD EPYC).", "r²SCAN+rVV10 single point of a molecule in our DFT code, with a search for lower electronic states (11 atoms): 31 s on 8 vCPUs (AMD EPYC).", "r²SCAN+rVV10 search for saddles and their ends in our DFT code, with the learned potential PET-MAD choosing the steps (155 atoms): 1,542 s on 16 vCPUs (AMD EPYC).", "search for the lowest product with the learned potential PET-MAD and D3(BJ) (155 atoms): 381 s on 16 vCPUs (Intel Xeon).", "rev-vdW-DF2 single point in our DFT code, with a search for lower electronic states, 2 runs (144 to 155 atoms): 59 to 140 s each on 16 vCPUs (AMD EPYC, AMD EPYC 9755).", "RPBE single point in our DFT code, with a search for lower electronic states, 2 runs (144 to 155 atoms): 51 to 81 s each on 16 vCPUs (AMD EPYC, Intel Xeon 6975P-C).", "HSE06-D3(BJ) single point in our DFT code, with a search for lower electronic states (155 atoms): 21 s on one H100.", "rev-vdW-DF2 single point of a molecule in our DFT code, with a search for lower electronic states (11 atoms): 13 s on 8 vCPUs (AMD EPYC).", "RPBE single point of a molecule in our DFT code, with a search for lower electronic states (11 atoms): 8 s on 8 vCPUs (AMD EPYC).", "HSE06-D3(BJ) single point of a molecule in our DFT code, with a search for lower electronic states (11 atoms): 28 s on 8 vCPUs (AMD EPYC).", "HSE06-D3(BJ) single point in our DFT code, with a search for lower electronic states (144 atoms): 22 s on one H200.", "rev-vdW-DF2 single points on 3 structures in our DFT code, with a search for lower electronic states (155 atoms): 307 s on 16 vCPUs (AMD EPYC).", "RPBE single points on 3 structures in our DFT code, with a search for lower electronic states (155 atoms): 264 s on 16 vCPUs (Intel Xeon).", "HSE06-D3(BJ) single points on 3 structures in our DFT code, with a search for lower electronic states (155 atoms): 70 s on one H200.", "r²SCAN+rVV10 force constants by finite differences in our DFT code, 4 runs (144 to 155 atoms): 368 to 1,917 s each on 16 vCPUs (AMD EPYC, Intel Xeon).", "r²SCAN+rVV10 force constants by finite differences in our DFT code (11 atoms): 328 s on 8 vCPUs (AMD EPYC)."]}